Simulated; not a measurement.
{"formula": "RhF3", "space_group": "R-3c", "property": "point defect", "of": {"defect": "interstitial Rh"}, "method": {"name": "HSE06 supercell at one k-point, with the atoms held where r²SCAN left them after a search in PBEsol, and corrected for its size", "program": "VASP 6.6.1, with our DFT code for the band gap and the permittivities, and pydefect 0.10.1 for the correction", "known_error": "This sort of defect wasn't checked systematically, but donors' levels deeper than 0.1 eV were 0.3 eV from measured ones on average, and anion vacancies' 0.5 eV."}, "notes": ["Charges from +3 to −1 were calculated, in a supercell of 64 atoms whose images lie 9.8 Å apart. There, at one mean-value k-point, away from Γ, VASP relaxed 26 defect structures with PBEsol, and then, with r²SCAN, the best at each charge that the defect held. A relaxation stops, often at its first step in the second functional, once it is predicted to gain under 4 meV more in the first or 8 meV in the second, and that gain is counted. One that runs out of steps may have up to 50 meV left. The size correction (after Kumagai and Oba) uses a static permittivity of 6.4 to 7.3 by axis.", "VASP then ran HSE06 on five of the defect's structures and on the perfect cell, with the atoms held. Those are the states that were stable in r²SCAN or might become so, with any other spin that lay lowest in PBEsol but that neither of the two could hold, and the hybrid hasn't tested any other charge. The valence-band top is the perfect cell's highest level, moved by r²SCAN's step from its k-point to the true top, and the gap of 3.1 eV is HSE06's by our DFT code.", "Where Rh has a partly filled d or f shell, its levels are less sure, since its structures and spins come from semilocal functionals, and a hybrid too can misplace such a shell.", "Each charge's spin was chosen at a k-point that splits degenerate levels, and in PBEsol unless another came close there, so a higher one may be the true one. Only the nearest neighbours are listed, so longer bonds may be left out.", "In such a compound of Rh, HSE06's gap may be too wide as well as too narrow, and the levels' depths err with it.", "The remaining notes are on the crystal's structure and ground state.", "In our tests on compounds of Rh, Ir, Pd, Pt or Au with oxygen or a halogen, the gap in r²SCAN was typically 30 to 50% narrower than HSE06's, which may itself be too wide."], "caution": "Some of these results are doubtful; see the notes after them.", "values": {"host_band_gap_eV": 3.15, "stable_charges": [2, 1, 0], "transition_levels": [{"charges": "+2/+1", "above_valence_band_eV": 1.06, "below_conduction_band_eV": 2.09}, {"charges": "+1/0", "above_valence_band_eV": 1.77, "below_conduction_band_eV": 1.37}]}, "structure": {"cell": {"a": 4.884, "c": 13.603}, "sites": [["Rh", "6b", 0, 0, 0], ["F", "18e", 0.3344, 0, 0.25]], "relaxed_in": "r²SCAN", "starting_structure": "a measured one from the Crystallography Open Database"}, "ground_state": {"method": "r²SCAN", "program": "our DFT code", "energy_above_hull_meV_per_atom": 0, "magnetic_order": "none"}, "notes_on_the_results": {"notes": ["As the Fermi level rises through the gap, the defect's charge goes from +2 to +1, then 0. (+2/+1) lies 1.06 eV above the valence-band top and 2.09 eV below the conduction-band bottom. (+1/0) lies 1.77 eV above the valence-band top and 1.37 eV below the conduction-band bottom. No negative state was found to be stable in the gap (though the crossing (0/−1) lies only 0.46 eV inside the conduction band).", "Counting from the valence-band top, the study from r²SCAN's energies, in the same gap, has (+3/+2) at 0.17 eV; (+2/+1) at 1.09 eV; (+1/0) at 1.76 eV.", "At a charge of +2, with one unpaired electron and 86% of the atoms' spin on one Rh, it has 6 F at 2.00 to 2.34 Å. At a charge of +1, with four unpaired electrons and 87% of the atoms' spin on two Rh, it has 6 F at 2.13 to 2.27 Å and 1 Rh at 2.51 Å. At a charge of 0, with five unpaired electrons and 87% of the atoms' spin on two Rh, it has 6 F at 2.16 to 2.22 Å and 1 Rh at 2.48 Å.", "At a charge of −1, HSE06 leaves a force of 1.1 eV/Å, net of any in the perfect cell, on an atom of a localised state that misses being stable by 0.46 eV, so that state might gain up to some tenths of an eV by relaxing."]}, "run_times": {"this_property": ["Our DFT code, r²SCAN single point (8 atoms, 100 k-points): 7 s on 4 vCPUs (AMD EPYC).", "Our DFT code, HSE06 single point with band energies (8 atoms, 196 k-points, bands at 3 k-points): 42 s on 16 vCPUs (AMD EPYC).", "Our DFT code, r²SCAN single point with band energies (8 atoms, 6×6×6 k-mesh, bands at 4 k-points): 7 s on 4 vCPUs (AMD EPYC).", "Our DFT code, r²SCAN DFPT Γ-point phonons, permittivity and Born charges with their ground state (8 atoms, 196 k-points, further k-points of its own for the field's response): 19 s on 16 vCPUs (AMD EPYC).", "pydefect, finite-size charge corrections, 30 runs: 2 to 3 s each on 4 vCPUs, summing to 67 s.", "Its runs, timed or not, include those on the perfect crystal, and the semilocal search for the defect's structures."]}}